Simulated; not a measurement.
{"material": "amorphous Al₀.₆P₀.₄O₁.₁₆N₀.₅ on 4H-SiC", "family": "amorphous insulators on GaN and silicon carbide", "design": {"channel": "4H-SiC", "host": "Al", "guest": "P", "share": 0.4, "nitrogen": 0.3}, "what": "one periodic stack of amorphous Al₀.₆P₀.₄O₁.₁₆N₀.₅ and 4H-SiC(0001), with two interfaces", "formula": "Al27C120H24N25O60P18Si120", "method": "Quenched from the melt with the learned potential PET-MAD, and partly relaxed in r²SCAN with the channel's inner planes held. The barriers use this stack's line-up, HSE06 edges for the channel, and dielectric-dependent PBE0 edges for the vibrating glass. The channel is two mirrored halves, whose backs are capped with hydrogen and face each other across a gap.", "check_against_measurements": {"summary": "Barriers for holes were compared with 18 photoemission values from three groups, mostly of simple oxides on GaN. A change of insulator within one group's values was 0.63 eV off, against 1.03 eV for predicting no change, but among the metal oxides alone it was hardly better than predicting no change. Barriers for electrons failed the same check (1.6 eV off, no better than no change), and oxynitrides, the interface's own dipole and the other properties are unchecked.", "properties": {"barrier for holes": {"bar": "missed, with an error in a change of 0.63 eV, where 0.5 was allowed and predicting no change gives 1.03", "least_change_taken_as_resolved": "0.65 eV"}}, "failed": {"barrier for electrons": "an error in a change of 1.63 eV, against a bar of 0.50 and 1.60 for predicting no change"}}, "known_limit": "Against 12 measured cases on GaN and SiC, ten of this method's conduction edges were within about 0.8 eV, as often high as low. MgO's was about 3 eV too low, and that of an oxide of Al and Ti 1.5 eV too high. So a change in the barrier for electrons between insulators was no better than predicting none.", "caveats": ["By our own rule, a cell is partly crystallised if its cations' strongest Bragg peak is over half a perfect crystal's. Glassy ones have 0.15 to 0.4 of it, and some lie between.", "The hybrid's gaps of these glasses can miss those of real films by about 2 eV either way. Silica's is 9.9 eV against a measured 8.9 (Afanas'ev and Stesmans, 2000), and MgO's barriers on GaN are 2.3 eV for holes and 0.1 for electrons, against a measured 1.2 and 2.8 (Supardan and colleagues, 2019)."], "against_photoemission": "This very pair wasn't compared. In the check's Al₂O₃ on 4H-SiC, the insulator's conduction edge over the channel's valence edge is 0.82 eV below one group's measured value, and the barrier for holes is 0.71 eV above one group's measured value. Nitrogen moves the valence edge, and this design may miss by another amount.", "quench_ps": 13.8, "partly_crystallised": false, "strongest_bragg_peak_of_the_cations": 0.215, "barriers_ev": {"electrons": 2.551, "holes": 1.058}, "r2scan_gap_at_one_k_point_ev": 1.913, "largest_force_left_ev_angstrom": 0.056, "structure_from_learned_potential": {"lattice_angstrom": [[9.228, 5.328, 0.0], [-9.228, 5.328, 0.0], [0.0, 0.0, 45.914]], "sites_fractional": [["Si", 0.0066, 0.5158, 0.5983], ["Si", 0.1696, 0.8389, 0.5949], ["Si", 0.0072, 0.0026, 0.5981], ["Si", 0.1665, 0.344, 0.5993], ["Si", 0.3342, 0.6747, 0.5963], ["Si", 0.3336, 0.17, 0.5962], ["Si", 0.494, 0.5001, 0.5967], ["Si", 0.6644, 0.8292, 0.5977], ["Si", 0.5028, 0.0039, 0.5963], ["Si", 0.6624, 0.3345, 0.5956], ["Si", 0.8311, 0.6684, 0.5983], ["Si", 0.8368, 0.1749, 0.5975], ["C", 0.1688, 0.6733, 0.5822], ["C", 0.336, 0.0049, 0.5823], ["C", 0.1666, 0.1744, 0.5844], ["C", 0.3315, 0.5052, 0.5836], ["C", 0.5015, 0.8375, 0.5827], ["C", 0.4978, 0.3365, 0.5825], ["C", 0.6656, 0.6642, 0.5832], ["C", 0.8369, 0.0033, 0.5858], ["C", 0.6685, 0.1703, 0.583], ["C", 0.834, 0.5032, 0.5845], ["C", 0.9988, 0.8345, 0.5834], ["C", 0.0026, 0.3428, 0.5844], ["Si", 0.1669, 0.6675, 0.5415], ["Si", 0.3339, 0.0007, 0.5416], ["Si", 0.1662, 0.1684, 0.5426], ["Si", 0.3327, 0.5007, 0.5422], ["Si", 0.5001, 0.8339, 0.542], ["Si", 0.4994, 0.3338, 0.5416], ["Si", 0.6664, 0.6659, 0.5422], ["Si", 0.8342, 0.0006, 0.5431], ["Si", 0.667, 0.167, 0.5419], ["Si", 0.8338, 0.5007, 0.5425], ["Si", 0.9991, 0.8333, 0.5421], ["Si", 0.0008, 0.3354, 0.5427], ["C", 0.1667, 0.5, 0.5284], ["C", 0.3333, 0.8333, 0.5284], ["C", 0.1667, 1.0, 0.5284], ["C", 0.3333, 0.3333, 0.5284], ["C", 0.5, 0.6667, 0.5284], ["C", 0.5, 0.1667, 0.5284], ["C", 0.6667, 0.5, 0.5284], ["C", 0.8333, 0.8333, 0.5284], ["C", 0.6667, 1.0, 0.5284], ["C", 0.8333, 0.3333, 0.5284], ["C", 0.0, 0.6667, 0.5284], ["C", 0.0, 0.1667, 0.5284], ["Si", 0.1667, 0.5, 0.4872], ["Si", 0.3333, 0.8333, 0.4872], ["Si", 0.1667, 1.0, 0.4872], ["Si", 0.3333, 0.3333, 0.4872], ["Si", 0.5, 0.6667, 0.4872], ["Si", 0.5, 0.1667, 0.4872], ["Si", 0.6667, 0.5, 0.4872], ["Si", 0.8333, 0.8333, 0.4872], ["Si", 0.6667, 1.0, 0.4872], ["Si", 0.8333, 0.3333, 0.4872], ["Si", 0.0, 0.6667, 0.4872], ["Si", 0.0, 0.1667, 0.4872], ["C", 0.1667, 0.6667, 0.4734], ["C", 0.3333, 0.0, 0.4734], ["C", 0.1667, 0.1667, 0.4734], ["C", 0.3333, 0.5, 0.4734], ["C", 0.5, 0.8333, 0.4734], ["C", 0.5, 0.3333, 0.4734], ["C", 0.6667, 0.6667, 0.4734], ["C", 0.8333, 0.0, 0.4734], ["C", 0.6667, 0.1667, 0.4734], ["C", 0.8333, 0.5, 0.4734], ["C", 0.0, 0.8333, 0.4734], ["C", 0.0, 0.3333, 0.4734], ["Si", 0.1667, 0.6667, 0.4323], ["Si", 0.3333, 0.0, 0.4323], ["Si", 0.1667, 0.1667, 0.4323], ["Si", 0.3333, 0.5, 0.4323], ["Si", 0.5, 0.8333, 0.4323], ["Si", 0.5, 0.3333, 0.4323], ["Si", 0.6667, 0.6667, 0.4323], ["Si", 0.8333, 0.0, 0.4323], ["Si", 0.6667, 0.1667, 0.4323], ["Si", 0.8333, 0.5, 0.4323], ["Si", 0.0, 0.8333, 0.4323], ["Si", 0.0, 0.3333, 0.4323], ["C", 1.0, 0.5, 0.4188], ["C", 0.1667, 0.8333, 0.4188], ["C", 0.0, 0.0, 0.4188], ["C", 0.1667, 0.3333, 0.4188], ["C", 0.3333, 0.6667, 0.4188], ["C", 0.3333, 0.1667, 0.4188], ["C", 0.5, 0.5, 0.4188], ["C", 0.6667, 0.8333, 0.4188], ["C", 0.5, 1.0, 0.4188], ["C", 0.6667, 0.3333, 0.4188], ["C", 0.8333, 0.6667, 0.4188], ["C", 0.8333, 0.1667, 0.4188], ["Si", 1.0, 0.5, 0.3775], ["Si", 0.1667, 0.8333, 0.3775], ["Si", 0.0, 0.0, 0.3775], ["Si", 0.1667, 0.3333, 0.3775], ["Si", 0.3333, 0.6667, 0.3775], ["Si", 0.3333, 0.1667, 0.3775], ["Si", 0.5, 0.5, 0.3775], ["Si", 0.6667, 0.8333, 0.3775], ["Si", 0.5, 1.0, 0.3775], ["Si", 0.6667, 0.3333, 0.3775], ["Si", 0.8333, 0.6667, 0.3775], ["Si", 0.8333, 0.1667, 0.3775], ["C", 0.1667, 0.6667, 0.3638], ["C", 0.3333, 0.0, 0.3638], ["C", 0.1667, 0.1667, 0.3638], ["C", 0.3333, 0.5, 0.3638], ["C", 0.5, 0.8333, 0.3638], ["C", 0.5, 0.3333, 0.3638], ["C", 0.6667, 0.6667, 0.3638], ["C", 0.8333, 0.0, 0.3638], ["C", 0.6667, 0.1667, 0.3638], ["C", 0.8333, 0.5, 0.3638], ["C", 0.0, 0.8333, 0.3638], ["C", 0.0, 0.3333, 0.3638], ["H", 0.1667, 0.6667, 0.3405], ["H", 0.3333, 0.0, 0.3405], ["H", 0.1667, 0.1667, 0.3405], ["H", 0.3333, 0.5, 0.3405], ["H", 0.5, 0.8333, 0.3405], ["H", 0.5, 0.3333, 0.3405], ["H", 0.6667, 0.6667, 0.3405], ["H", 0.8333, 0.0, 0.3405], ["H", 0.6667, 0.1667, 0.3405], ["H", 0.8333, 0.5, 0.3405], ["H", 0.0, 0.8333, 0.3405], ["H", 0.0, 0.3333, 0.3405], ["Si", 0.998, 0.4988, 0.0011], ["Si", 0.1636, 0.8289, 0.0015], ["Si", 0.997, 0.9999, 0.0009], ["Si", 0.1657, 0.3356, 0.9962], ["Si", 0.3268, 0.6632, 0.0012], ["Si", 0.3358, 0.1696, 0.9991], ["Si", 0.4927, 0.4959, 0.9969], ["Si", 0.6683, 0.8363, 0.0007], ["Si", 0.5, 0.0058, 0.0004], ["Si", 0.6644, 0.3329, 0.0026], ["Si", 0.8296, 0.6651, 0.9995], ["Si", 0.8348, 0.1654, 0.0008], ["C", 0.1632, 0.6645, 0.0155], ["C", 0.3307, 0.9993, 0.0132], ["C", 0.167, 0.168, 0.0118], ["C", 0.3309, 0.4994, 0.013], ["C", 0.4978, 0.8347, 0.0117], ["C", 0.4993, 0.3348, 0.0142], ["C", 0.6623, 0.6654, 0.0121], ["C", 0.8323, 0.9998, 0.0155], ["C", 0.6674, 0.167, 0.0142], ["C", 0.8317, 0.4994, 0.0139], ["C", 0.9981, 0.8327, 0.0131], ["C", 0.9998, 0.3333, 0.0132], ["Si", 0.1659, 0.6657, 0.0558], ["Si", 0.3328, 0.0002, 0.0548], ["Si", 0.1671, 0.1676, 0.054], ["Si", 0.3327, 0.4993, 0.0542], ["Si", 0.4997, 0.8336, 0.0546], ["Si", 0.4996, 0.3341, 0.055], ["Si", 0.6653, 0.6659, 0.0541], ["Si", 0.8334, 0.0001, 0.0557], ["Si", 0.667, 0.1667, 0.0554], ["Si", 0.833, 0.4998, 0.0552], ["Si", 0.9996, 0.8333, 0.0548], ["Si", 0.0007, 0.3335, 0.0546], ["C", 0.1667, 0.5, 0.0684], ["C", 0.3333, 0.8333, 0.0684], ["C", 0.1667, 1.0, 0.0684], ["C", 0.3333, 0.3333, 0.0684], ["C", 0.5, 0.6667, 0.0684], ["C", 0.5, 0.1667, 0.0684], ["C", 0.6667, 0.5, 0.0684], ["C", 0.8333, 0.8333, 0.0684], ["C", 0.6667, 1.0, 0.0684], ["C", 0.8333, 0.3333, 0.0684], ["C", 0.0, 0.6667, 0.0684], ["C", 0.0, 0.1667, 0.0684], ["Si", 0.1667, 0.5, 0.1097], ["Si", 0.3333, 0.8333, 0.1097], ["Si", 0.1667, 1.0, 0.1097], ["Si", 0.3333, 0.3333, 0.1097], ["Si", 0.5, 0.6667, 0.1097], ["Si", 0.5, 0.1667, 0.1097], ["Si", 0.6667, 0.5, 0.1097], ["Si", 0.8333, 0.8333, 0.1097], ["Si", 0.6667, 1.0, 0.1097], ["Si", 0.8333, 0.3333, 0.1097], ["Si", 0.0, 0.6667, 0.1097], ["Si", 0.0, 0.1667, 0.1097], ["C", 0.1667, 0.6667, 0.1234], ["C", 0.3333, 0.0, 0.1234], ["C", 0.1667, 0.1667, 0.1234], ["C", 0.3333, 0.5, 0.1234], ["C", 0.5, 0.8333, 0.1234], ["C", 0.5, 0.3333, 0.1234], ["C", 0.6667, 0.6667, 0.1234], ["C", 0.8333, 0.0, 0.1234], ["C", 0.6667, 0.1667, 0.1234], ["C", 0.8333, 0.5, 0.1234], ["C", 0.0, 0.8333, 0.1234], ["C", 0.0, 0.3333, 0.1234], ["Si", 0.1667, 0.6667, 0.1645], ["Si", 0.3333, 0.0, 0.1645], ["Si", 0.1667, 0.1667, 0.1645], ["Si", 0.3333, 0.5, 0.1645], ["Si", 0.5, 0.8333, 0.1645], ["Si", 0.5, 0.3333, 0.1645], ["Si", 0.6667, 0.6667, 0.1645], ["Si", 0.8333, 0.0, 0.1645], ["Si", 0.6667, 0.1667, 0.1645], ["Si", 0.8333, 0.5, 0.1645], ["Si", 0.0, 0.8333, 0.1645], ["Si", 0.0, 0.3333, 0.1645], ["C", 1.0, 0.5, 0.1781], ["C", 0.1667, 0.8333, 0.1781], ["C", 0.0, 0.0, 0.1781], ["C", 0.1667, 0.3333, 0.1781], ["C", 0.3333, 0.6667, 0.1781], ["C", 0.3333, 0.1667, 0.1781], ["C", 0.5, 0.5, 0.1781], ["C", 0.6667, 0.8333, 0.1781], ["C", 0.5, 1.0, 0.1781], ["C", 0.6667, 0.3333, 0.1781], ["C", 0.8333, 0.6667, 0.1781], ["C", 0.8333, 0.1667, 0.1781], ["Si", 1.0, 0.5, 0.2194], ["Si", 0.1667, 0.8333, 0.2194], ["Si", 0.0, 0.0, 0.2194], ["Si", 0.1667, 0.3333, 0.2194], ["Si", 0.3333, 0.6667, 0.2194], ["Si", 0.3333, 0.1667, 0.2194], ["Si", 0.5, 0.5, 0.2194], ["Si", 0.6667, 0.8333, 0.2194], ["Si", 0.5, 1.0, 0.2194], ["Si", 0.6667, 0.3333, 0.2194], ["Si", 0.8333, 0.6667, 0.2194], ["Si", 0.8333, 0.1667, 0.2194], ["C", 0.1667, 0.6667, 0.2331], ["C", 0.3333, 0.0, 0.2331], ["C", 0.1667, 0.1667, 0.2331], ["C", 0.3333, 0.5, 0.2331], ["C", 0.5, 0.8333, 0.2331], ["C", 0.5, 0.3333, 0.2331], ["C", 0.6667, 0.6667, 0.2331], ["C", 0.8333, 0.0, 0.2331], ["C", 0.6667, 0.1667, 0.2331], ["C", 0.8333, 0.5, 0.2331], ["C", 0.0, 0.8333, 0.2331], ["C", 0.0, 0.3333, 0.2331], ["H", 0.1667, 0.6667, 0.2564], ["H", 0.3333, 0.0, 0.2564], ["H", 0.1667, 0.1667, 0.2564], ["H", 0.3333, 0.5, 0.2564], ["H", 0.5, 0.8333, 0.2564], ["H", 0.5, 0.3333, 0.2564], ["H", 0.6667, 0.6667, 0.2564], ["H", 0.8333, 0.0, 0.2564], ["H", 0.6667, 0.1667, 0.2564], ["H", 0.8333, 0.5, 0.2564], ["H", 0.0, 0.8333, 0.2564], ["H", 0.0, 0.3333, 0.2564], ["N", 0.3239, 0.6826, 0.6347], ["O", 0.1862, 0.3526, 0.8651], ["N", 0.3267, 0.1566, 0.6335], ["Al", 0.675, 0.6953, 0.6611], ["O", 0.0333, 0.0004, 0.879], ["O", 0.6546, 0.0022, 0.6719], ["O", 0.999, 0.8354, 0.7301], ["O", 0.3768, 0.2953, 0.7861], ["P", 0.1807, 0.0582, 0.895], ["O", 0.6425, 0.5113, 0.6712], ["O", 0.3778, 0.4491, 0.9044], ["O", 0.7719, 0.5228, 0.7611], ["Al", 0.2931, 0.4004, 0.7731], ["O", 0.1763, 0.9236, 0.9087], ["P", 0.9542, 0.3007, 0.7838], ["P", 0.5141, 0.7125, 0.7148], ["O", 0.1613, 0.3712, 0.6362], ["O", 0.2947, 0.6625, 0.9653], ["N", 0.4741, 0.8209, 0.8233], ["O", 0.9769, 0.7756, 0.7827], ["O", 0.9082, 0.6265, 0.8284], ["N", 0.845, 0.3592, 0.7869], ["O", 0.9133, 0.5814, 0.6946], ["O", 0.6471, 0.405, 0.8153], ["O", 0.8929, 0.1232, 0.8589], ["P", 0.7426, 0.9678, 0.6949], ["N", 0.2268, 0.7363, 0.6824], ["Al", 0.2324, 0.8099, 0.8913], ["O", 0.0933, 0.6924, 0.8671], ["O", 0.8453, 0.2039, 0.633], ["O", 0.8261, 0.6481, 0.9647], ["Al", 0.4743, 0.1083, 0.8821], ["O", 0.6618, 0.3246, 0.9648], ["O", 0.693, 0.8694, 0.9648], ["O", 0.8524, 0.1099, 0.7078], ["N", 0.8538, 0.3603, 0.7316], ["N", 0.8039, 0.3452, 0.6716], ["Al", 0.5431, 0.7172, 0.7972], ["Al", 0.8096, 0.6156, 0.7964], ["N", 0.6148, 0.9066, 0.7786], ["Al", 0.3672, 0.0768, 0.6996], ["O", 0.3421, 0.4244, 0.7359], ["O", 0.6836, 0.8567, 0.8701], ["Al", 0.4925, 0.3332, 0.6563], ["O", 0.1295, 0.5961, 0.8208], ["P", 0.8518, 0.1177, 0.8265], ["O", 0.6373, 0.3228, 0.6311], ["P", 0.5035, 0.1783, 0.9509], ["O", 0.2092, 0.9951, 0.7655], ["Al", 0.0144, 0.3241, 0.8711], ["P", 0.7572, 0.3723, 0.7578], ["N", 0.0446, 0.4111, 0.6932], ["Al", 0.5103, 0.835, 0.6512], ["O", 0.822, 0.6612, 0.6344], ["Al", 0.5048, 0.8172, 0.8664], ["O", 0.1766, 0.6734, 0.9197], ["O", 0.3853, 0.9654, 0.7229], ["P", 0.5494, 0.9713, 0.805], ["Al", 0.9986, 0.3194, 0.9422], ["O", 0.1972, 0.1714, 0.9173], ["O", 0.3414, 0.3594, 0.6822], ["P", 0.3486, 0.4668, 0.8722], ["N", 0.1821, 0.8477, 0.633], ["Al", 0.5015, 0.4433, 0.8145], ["P", 0.835, 0.0034, 0.9522], ["Al", 0.3165, 0.3421, 0.9381], ["O", 0.615, 0.6661, 0.7299], ["Al", 0.3399, 0.5116, 0.6565], ["O", 0.5964, 0.2534, 0.7574], ["O", 0.831, 0.8991, 0.756], ["P", 0.1946, 0.0061, 0.6458], ["Al", 0.2758, 0.7778, 0.7206], ["N", 0.0037, 0.5107, 0.9616], ["Al", 0.727, 0.3121, 0.831], ["O", 0.1525, 0.7428, 0.75], ["O", 0.6442, 0.2468, 0.8674], ["N", 0.3681, 0.1857, 0.9621], ["N", 0.9137, 0.4174, 0.8531], ["O", 0.837, 0.9919, 0.92], ["Al", 0.8062, 0.3626, 0.8897], ["N", 0.03, 0.5506, 0.6368], ["O", 0.1245, 0.2144, 0.7163], ["P", 0.2887, 0.3011, 0.7139], ["O", 0.8455, 0.9852, 0.8081], ["O", 0.5195, 0.0049, 0.6323], ["Al", 0.9971, 0.276, 0.7221], ["O", 0.4554, 0.4676, 0.6325], ["N", 0.935, 0.313, 0.906], ["N", 0.6388, 0.796, 0.633], ["O", 0.3538, 0.2057, 0.7229], ["O", 0.3792, 0.6885, 0.7312], ["P", 0.1858, 0.7028, 0.6504], ["Al", 0.3056, 0.6275, 0.8266], ["P", 0.0127, 0.5872, 0.8424], ["O", 0.1579, 0.7967, 0.9654], ["O", 0.5096, 0.1912, 0.6766], ["N", 0.3646, 0.6207, 0.8643], ["O", 0.315, 0.1231, 0.8746], ["Al", 0.8536, 0.966, 0.8829], ["O", 0.7909, 0.4859, 0.9106], ["Al", 0.6505, 0.174, 0.6566], ["O", 0.0477, 0.9948, 0.634], ["P", 0.9036, 0.4319, 0.6995], ["O", 0.4422, 0.4311, 0.8514], ["N", 0.3726, 0.5437, 0.7994], ["P", 0.1587, 0.661, 0.9518], ["P", 0.0861, 0.8388, 0.7577], ["N", 0.4217, 0.9183, 0.8813], ["O", 0.964, 0.9867, 0.9651], ["O", 0.0899, 0.3608, 0.7631], ["N", 0.6961, 0.1088, 0.8215], ["Al", 0.4005, 0.1427, 0.769], ["O", 0.5112, 0.0458, 0.9645], ["N", 0.795, 0.8544, 0.6879], ["Al", 0.8186, 0.7909, 0.7246], ["O", 0.613, 0.8882, 0.718], ["O", 0.5294, 0.187, 0.919], ["Al", 0.821, 0.5054, 0.9462], ["O", 0.8616, 0.1417, 0.7652], ["P", 0.7849, 0.9794, 0.7752], ["Al", 0.985, 0.363, 0.6538], ["O", 0.656, 0.642, 0.8023], ["N", 0.486, 0.6725, 0.6803], ["O", 0.2015, 0.0067, 0.6787], ["N", 0.9901, 0.2582, 0.8141], ["N", 0.8468, 0.1529, 0.9633], ["O", 0.4578, 0.0351, 0.7945], ["N", 0.1634, 0.3398, 0.9595], ["Al", 0.8101, 0.5207, 0.6598], ["O", 0.4693, 0.4739, 0.9625]]}, "structure_after_r2scan": {"lattice_angstrom": [[9.228, 5.328, 0.0], [-9.228, 5.328, 0.0], [0.0, 0.0, 45.914]], "sites_fractional": [["Si", 0.0078, 0.5138, 0.5981], ["Si", 0.171, 0.8371, 0.5947], ["Si", 0.009, 0.0012, 0.5981], ["Si", 0.1681, 0.3421, 0.599], ["Si", 0.3361, 0.6733, 0.596], ["Si", 0.3356, 0.1687, 0.5962], ["Si", 0.4958, 0.4986, 0.5965], ["Si", 0.6659, 0.8275, 0.5977], ["Si", 0.5048, 0.0023, 0.5962], ["Si", 0.6638, 0.3331, 0.5955], ["Si", 0.8327, 0.6668, 0.5981], ["Si", 0.8378, 0.1735, 0.5973], ["C", 0.1702, 0.6717, 0.582], ["C", 0.3375, 0.0035, 0.5822], ["C", 0.1682, 0.173, 0.5843], ["C", 0.3333, 0.504, 0.5835], ["C", 0.5034, 0.8364, 0.5825], ["C", 0.4995, 0.3352, 0.5824], ["C", 0.6672, 0.6631, 0.583], ["C", 0.8383, 0.0022, 0.586], ["C", 0.6698, 0.1691, 0.5828], ["C", 0.8352, 0.5016, 0.5843], ["C", 0.0003, 0.8333, 0.5833], ["C", 0.0038, 0.3411, 0.5842], ["Si", 0.1671, 0.6673, 0.5415], ["Si", 0.3344, 0.0005, 0.5417], ["Si", 0.1664, 0.1683, 0.5426], ["Si", 0.333, 0.5005, 0.5422], ["Si", 0.5004, 0.8337, 0.5419], ["Si", 0.4996, 0.3336, 0.5417], ["Si", 0.6667, 0.6655, 0.5422], ["Si", 0.8346, 0.0003, 0.5432], ["Si", 0.6671, 0.1667, 0.5419], ["Si", 0.8339, 0.5003, 0.5425], ["Si", 0.9992, 0.833, 0.5422], ["Si", 0.0009, 0.335, 0.5426], ["C", 0.1667, 0.5, 0.5284], ["C", 0.3333, 0.8333, 0.5284], ["C", 0.1667, 1.0, 0.5284], ["C", 0.3333, 0.3333, 0.5284], ["C", 0.5, 0.6667, 0.5284], ["C", 0.5, 0.1667, 0.5284], ["C", 0.6667, 0.5, 0.5284], ["C", 0.8333, 0.8333, 0.5284], ["C", 0.6667, 1.0, 0.5284], ["C", 0.8333, 0.3333, 0.5284], ["C", 0.0, 0.6667, 0.5284], ["C", 0.0, 0.1667, 0.5284], ["Si", 0.1667, 0.5, 0.4872], ["Si", 0.3333, 0.8333, 0.4872], ["Si", 0.1667, 1.0, 0.4872], ["Si", 0.3333, 0.3333, 0.4872], ["Si", 0.5, 0.6667, 0.4872], ["Si", 0.5, 0.1667, 0.4872], ["Si", 0.6667, 0.5, 0.4872], ["Si", 0.8333, 0.8333, 0.4872], ["Si", 0.6667, 1.0, 0.4872], ["Si", 0.8333, 0.3333, 0.4872], ["Si", 0.0, 0.6667, 0.4872], ["Si", 0.0, 0.1667, 0.4872], ["C", 0.1667, 0.6667, 0.4734], ["C", 0.3333, 0.0, 0.4734], ["C", 0.1667, 0.1667, 0.4734], ["C", 0.3333, 0.5, 0.4734], ["C", 0.5, 0.8333, 0.4734], ["C", 0.5, 0.3333, 0.4734], ["C", 0.6667, 0.6667, 0.4734], ["C", 0.8333, 0.0, 0.4734], ["C", 0.6667, 0.1667, 0.4734], ["C", 0.8333, 0.5, 0.4734], ["C", 0.0, 0.8333, 0.4734], ["C", 0.0, 0.3333, 0.4734], ["Si", 0.1667, 0.6667, 0.4323], ["Si", 0.3333, 0.0, 0.4323], ["Si", 0.1667, 0.1667, 0.4323], ["Si", 0.3333, 0.5, 0.4323], ["Si", 0.5, 0.8333, 0.4323], ["Si", 0.5, 0.3333, 0.4323], ["Si", 0.6667, 0.6667, 0.4323], ["Si", 0.8333, 0.0, 0.4323], ["Si", 0.6667, 0.1667, 0.4323], ["Si", 0.8333, 0.5, 0.4323], ["Si", 0.0, 0.8333, 0.4323], ["Si", 0.0, 0.3333, 0.4323], ["C", 1.0, 0.5, 0.4188], ["C", 0.1667, 0.8333, 0.4188], ["C", 0.0, 0.0, 0.4188], ["C", 0.1667, 0.3333, 0.4188], ["C", 0.3333, 0.6667, 0.4188], ["C", 0.3333, 0.1667, 0.4188], ["C", 0.5, 0.5, 0.4188], ["C", 0.6667, 0.8333, 0.4188], ["C", 0.5, 1.0, 0.4188], ["C", 0.6667, 0.3333, 0.4188], ["C", 0.8333, 0.6667, 0.4188], ["C", 0.8333, 0.1667, 0.4188], ["Si", 1.0, 0.5, 0.3775], ["Si", 0.1667, 0.8333, 0.3775], ["Si", 0.0, 0.0, 0.3775], ["Si", 0.1667, 0.3333, 0.3775], ["Si", 0.3333, 0.6667, 0.3775], ["Si", 0.3333, 0.1667, 0.3775], ["Si", 0.5, 0.5, 0.3775], ["Si", 0.6667, 0.8333, 0.3775], ["Si", 0.5, 1.0, 0.3775], ["Si", 0.6667, 0.3333, 0.3775], ["Si", 0.8333, 0.6667, 0.3775], ["Si", 0.8333, 0.1667, 0.3775], ["C", 0.1667, 0.6667, 0.3638], ["C", 0.3333, 0.0, 0.3638], ["C", 0.1667, 0.1667, 0.3638], ["C", 0.3333, 0.5, 0.3638], ["C", 0.5, 0.8333, 0.3638], ["C", 0.5, 0.3333, 0.3638], ["C", 0.6667, 0.6667, 0.3638], ["C", 0.8333, 0.0, 0.3638], ["C", 0.6667, 0.1667, 0.3638], ["C", 0.8333, 0.5, 0.3638], ["C", 0.0, 0.8333, 0.3638], ["C", 0.0, 0.3333, 0.3638], ["H", 0.1667, 0.6667, 0.3405], ["H", 0.3333, 0.0, 0.3405], ["H", 0.1667, 0.1667, 0.3405], ["H", 0.3333, 0.5, 0.3405], ["H", 0.5, 0.8333, 0.3405], ["H", 0.5, 0.3333, 0.3405], ["H", 0.6667, 0.6667, 0.3405], ["H", 0.8333, 0.0, 0.3405], ["H", 0.6667, 0.1667, 0.3405], ["H", 0.8333, 0.5, 0.3405], ["H", 0.0, 0.8333, 0.3405], ["H", 0.0, 0.3333, 0.3405], ["Si", 0.9971, 0.4959, 0.0011], ["Si", 0.1631, 0.8262, 0.0012], ["Si", 0.9961, 0.9968, 0.0008], ["Si", 0.1657, 0.3325, 0.996], ["Si", 0.3265, 0.6607, 0.0013], ["Si", 0.3356, 0.1668, 0.999], ["Si", 0.4919, 0.4932, 0.997], ["Si", 0.6674, 0.8336, 0.0006], ["Si", 0.4993, 0.0024, 0.0006], ["Si", 0.6632, 0.3299, 0.0024], ["Si", 0.8282, 0.6617, 0.9991], ["Si", 0.8339, 0.1624, 0.0006], ["C", 0.1626, 0.6623, 0.0154], ["C", 0.3298, 0.9962, 0.0132], ["C", 0.1664, 0.165, 0.0118], ["C", 0.3305, 0.4973, 0.0131], ["C", 0.4973, 0.8321, 0.0119], ["C", 0.4989, 0.3325, 0.0143], ["C", 0.6619, 0.6633, 0.012], ["C", 0.8317, 0.9972, 0.0155], ["C", 0.6669, 0.1646, 0.0143], ["C", 0.8307, 0.4966, 0.0139], ["C", 0.9974, 0.8297, 0.0128], ["C", 0.9992, 0.3309, 0.0131], ["Si", 0.1656, 0.6653, 0.0557], ["Si", 0.3324, 0.9995, 0.0547], ["Si", 0.1671, 0.167, 0.0539], ["Si", 0.3326, 0.4989, 0.0542], ["Si", 0.4996, 0.8331, 0.0545], ["Si", 0.4996, 0.3337, 0.0548], ["Si", 0.6653, 0.6655, 0.054], ["Si", 0.8333, 0.9997, 0.0556], ["Si", 0.667, 0.1664, 0.0552], ["Si", 0.8327, 0.4992, 0.0551], ["Si", 0.9994, 0.8328, 0.0546], ["Si", 0.0005, 0.333, 0.0544], ["C", 0.1667, 0.5, 0.0684], ["C", 0.3333, 0.8333, 0.0684], ["C", 0.1667, 1.0, 0.0684], ["C", 0.3333, 0.3333, 0.0684], ["C", 0.5, 0.6667, 0.0684], ["C", 0.5, 0.1667, 0.0684], ["C", 0.6667, 0.5, 0.0684], ["C", 0.8333, 0.8333, 0.0684], ["C", 0.6667, 1.0, 0.0684], ["C", 0.8333, 0.3333, 0.0684], ["C", 0.0, 0.6667, 0.0684], ["C", 0.0, 0.1667, 0.0684], ["Si", 0.1667, 0.5, 0.1097], ["Si", 0.3333, 0.8333, 0.1097], ["Si", 0.1667, 1.0, 0.1097], ["Si", 0.3333, 0.3333, 0.1097], ["Si", 0.5, 0.6667, 0.1097], ["Si", 0.5, 0.1667, 0.1097], ["Si", 0.6667, 0.5, 0.1097], ["Si", 0.8333, 0.8333, 0.1097], ["Si", 0.6667, 1.0, 0.1097], ["Si", 0.8333, 0.3333, 0.1097], ["Si", 0.0, 0.6667, 0.1097], ["Si", 0.0, 0.1667, 0.1097], ["C", 0.1667, 0.6667, 0.1234], ["C", 0.3333, 0.0, 0.1234], ["C", 0.1667, 0.1667, 0.1234], ["C", 0.3333, 0.5, 0.1234], ["C", 0.5, 0.8333, 0.1234], ["C", 0.5, 0.3333, 0.1234], ["C", 0.6667, 0.6667, 0.1234], ["C", 0.8333, 0.0, 0.1234], ["C", 0.6667, 0.1667, 0.1234], ["C", 0.8333, 0.5, 0.1234], ["C", 0.0, 0.8333, 0.1234], ["C", 0.0, 0.3333, 0.1234], ["Si", 0.1667, 0.6667, 0.1645], ["Si", 0.3333, 0.0, 0.1645], ["Si", 0.1667, 0.1667, 0.1645], ["Si", 0.3333, 0.5, 0.1645], ["Si", 0.5, 0.8333, 0.1645], ["Si", 0.5, 0.3333, 0.1645], ["Si", 0.6667, 0.6667, 0.1645], ["Si", 0.8333, 0.0, 0.1645], ["Si", 0.6667, 0.1667, 0.1645], ["Si", 0.8333, 0.5, 0.1645], ["Si", 0.0, 0.8333, 0.1645], ["Si", 0.0, 0.3333, 0.1645], ["C", 1.0, 0.5, 0.1781], ["C", 0.1667, 0.8333, 0.1781], ["C", 0.0, 0.0, 0.1781], ["C", 0.1667, 0.3333, 0.1781], ["C", 0.3333, 0.6667, 0.1781], ["C", 0.3333, 0.1667, 0.1781], ["C", 0.5, 0.5, 0.1781], ["C", 0.6667, 0.8333, 0.1781], ["C", 0.5, 1.0, 0.1781], ["C", 0.6667, 0.3333, 0.1781], ["C", 0.8333, 0.6667, 0.1781], ["C", 0.8333, 0.1667, 0.1781], ["Si", 1.0, 0.5, 0.2194], ["Si", 0.1667, 0.8333, 0.2194], ["Si", 0.0, 0.0, 0.2194], ["Si", 0.1667, 0.3333, 0.2194], ["Si", 0.3333, 0.6667, 0.2194], ["Si", 0.3333, 0.1667, 0.2194], ["Si", 0.5, 0.5, 0.2194], ["Si", 0.6667, 0.8333, 0.2194], ["Si", 0.5, 1.0, 0.2194], ["Si", 0.6667, 0.3333, 0.2194], ["Si", 0.8333, 0.6667, 0.2194], ["Si", 0.8333, 0.1667, 0.2194], ["C", 0.1667, 0.6667, 0.2331], ["C", 0.3333, 0.0, 0.2331], ["C", 0.1667, 0.1667, 0.2331], ["C", 0.3333, 0.5, 0.2331], ["C", 0.5, 0.8333, 0.2331], ["C", 0.5, 0.3333, 0.2331], ["C", 0.6667, 0.6667, 0.2331], ["C", 0.8333, 0.0, 0.2331], ["C", 0.6667, 0.1667, 0.2331], ["C", 0.8333, 0.5, 0.2331], ["C", 0.0, 0.8333, 0.2331], ["C", 0.0, 0.3333, 0.2331], ["H", 0.1667, 0.6667, 0.2564], ["H", 0.3333, 0.0, 0.2564], ["H", 0.1667, 0.1667, 0.2564], ["H", 0.3333, 0.5, 0.2564], ["H", 0.5, 0.8333, 0.2564], ["H", 0.5, 0.3333, 0.2564], ["H", 0.6667, 0.6667, 0.2564], ["H", 0.8333, 0.0, 0.2564], ["H", 0.6667, 0.1667, 0.2564], ["H", 0.8333, 0.5, 0.2564], ["H", 0.0, 0.8333, 0.2564], ["H", 0.0, 0.3333, 0.2564], ["N", 0.3265, 0.6817, 0.6342], ["O", 0.1857, 0.3387, 0.8657], ["N", 0.3299, 0.1538, 0.6334], ["Al", 0.6795, 0.692, 0.6606], ["O", 0.0326, 0.9866, 0.8796], ["O", 0.6601, 0.9978, 0.6719], ["O", 0.0028, 0.8284, 0.7298], ["O", 0.3796, 0.28, 0.7861], ["P", 0.1803, 0.0446, 0.8955], ["O", 0.6465, 0.5082, 0.6708], ["O", 0.3798, 0.4344, 0.9047], ["O", 0.77, 0.5071, 0.7615], ["Al", 0.2974, 0.3854, 0.7733], ["O", 0.1753, 0.9094, 0.9091], ["P", 0.9534, 0.2832, 0.7832], ["P", 0.5174, 0.7062, 0.7142], ["O", 0.1638, 0.3697, 0.6359], ["O", 0.2934, 0.6574, 0.9655], ["N", 0.4751, 0.8055, 0.8236], ["O", 0.9786, 0.7617, 0.782], ["O", 0.9136, 0.6145, 0.8276], ["N", 0.8443, 0.3419, 0.7867], ["O", 0.9154, 0.5751, 0.6952], ["O", 0.648, 0.3902, 0.8158], ["O", 0.8957, 0.111, 0.8589], ["P", 0.7471, 0.9619, 0.6948], ["N", 0.2324, 0.7339, 0.682], ["Al", 0.2327, 0.7977, 0.8909], ["O", 0.0945, 0.6779, 0.867], ["O", 0.845, 0.2031, 0.6327], ["O", 0.8225, 0.6398, 0.9645], ["Al", 0.4751, 0.0953, 0.8822], ["O", 0.6607, 0.3185, 0.9645], ["O", 0.6909, 0.8662, 0.9647], ["O", 0.8567, 0.1023, 0.7083], ["N", 0.8557, 0.3508, 0.7315], ["N", 0.8069, 0.3425, 0.6715], ["Al", 0.5446, 0.7019, 0.7975], ["Al", 0.8117, 0.6029, 0.7962], ["N", 0.6153, 0.8908, 0.779], ["Al", 0.3724, 0.0708, 0.6995], ["O", 0.3445, 0.4151, 0.7361], ["O", 0.6842, 0.844, 0.8704], ["Al", 0.4964, 0.3291, 0.6563], ["O", 0.1324, 0.5799, 0.821], ["P", 0.8539, 0.1039, 0.8264], ["O", 0.6398, 0.3196, 0.631], ["P", 0.5032, 0.1716, 0.9509], ["O", 0.2116, 0.9832, 0.7655], ["Al", 0.0138, 0.3113, 0.8714], ["P", 0.7571, 0.3576, 0.758], ["N", 0.0476, 0.4061, 0.693], ["Al", 0.5125, 0.8311, 0.6514], ["O", 0.8255, 0.6586, 0.6342], ["Al", 0.5051, 0.8036, 0.8668], ["O", 0.1767, 0.6645, 0.9198], ["O", 0.3898, 0.9594, 0.723], ["P", 0.5507, 0.9555, 0.8054], ["Al", 0.9982, 0.3137, 0.9421], ["O", 0.197, 0.1578, 0.9177], ["O", 0.3475, 0.3554, 0.6819], ["P", 0.3489, 0.4517, 0.8726], ["N", 0.1847, 0.8459, 0.6329], ["Al", 0.5033, 0.4299, 0.8149], ["P", 0.8332, 0.9991, 0.9521], ["Al", 0.3152, 0.3318, 0.9383], ["O", 0.6174, 0.6574, 0.7288], ["Al", 0.3426, 0.5056, 0.6566], ["O", 0.597, 0.2373, 0.7571], ["O", 0.8307, 0.8828, 0.7563], ["P", 0.1982, 0.0035, 0.6458], ["Al", 0.2809, 0.7721, 0.7202], ["N", 0.0027, 0.5063, 0.9616], ["Al", 0.7283, 0.2967, 0.8307], ["O", 0.1549, 0.7323, 0.7492], ["O", 0.6448, 0.2321, 0.8673], ["N", 0.3693, 0.1813, 0.962], ["N", 0.9137, 0.4034, 0.8528], ["O", 0.8364, 0.9861, 0.92], ["Al", 0.8057, 0.3528, 0.8894], ["N", 0.0328, 0.5494, 0.6366], ["O", 0.1293, 0.2075, 0.7148], ["P", 0.2935, 0.2942, 0.7135], ["O", 0.8473, 0.9708, 0.8083], ["O", 0.5244, 0.0024, 0.6322], ["Al", 0.0031, 0.2695, 0.7214], ["O", 0.4573, 0.4632, 0.6322], ["N", 0.9352, 0.3057, 0.9061], ["N", 0.6389, 0.7905, 0.6328], ["O", 0.3581, 0.1992, 0.7223], ["O", 0.383, 0.6819, 0.7308], ["P", 0.1905, 0.7014, 0.6501], ["Al", 0.3081, 0.6112, 0.827], ["P", 0.0152, 0.5729, 0.8421], ["O", 0.1576, 0.7917, 0.9652], ["O", 0.5132, 0.1854, 0.6762], ["N", 0.3664, 0.6062, 0.8648], ["O", 0.3138, 0.1083, 0.8749], ["Al", 0.8537, 0.9543, 0.883], ["O", 0.7862, 0.4742, 0.9102], ["Al", 0.6559, 0.1707, 0.6561], ["O", 0.0518, 0.993, 0.6338], ["P", 0.9057, 0.4254, 0.6998], ["O", 0.4413, 0.4143, 0.8519], ["N", 0.3755, 0.5274, 0.7999], ["P", 0.1577, 0.6555, 0.9518], ["P", 0.0883, 0.8277, 0.7573], ["N", 0.4225, 0.9055, 0.8815], ["O", 0.9612, 0.9813, 0.9651], ["O", 0.0886, 0.3431, 0.7624], ["N", 0.6977, 0.0929, 0.8217], ["Al", 0.4035, 0.1283, 0.7698], ["O", 0.51, 0.0395, 0.9647], ["N", 0.7988, 0.8484, 0.6875], ["Al", 0.8215, 0.7817, 0.724], ["O", 0.6173, 0.8814, 0.7177], ["O", 0.5285, 0.1762, 0.9191], ["Al", 0.8192, 0.4991, 0.9455], ["O", 0.8602, 0.125, 0.7652], ["P", 0.7853, 0.9639, 0.7754], ["Al", 0.9881, 0.3613, 0.6537], ["O", 0.6585, 0.6286, 0.8026], ["N", 0.4879, 0.6673, 0.6797], ["O", 0.2061, 0.0027, 0.6786], ["N", 0.9915, 0.2432, 0.8136], ["N", 0.8464, 0.1489, 0.9632], ["O", 0.4598, 0.0202, 0.7949], ["N", 0.1626, 0.3334, 0.9593], ["Al", 0.8148, 0.5188, 0.66], ["O", 0.4663, 0.4677, 0.9627]]}, "definitions": "The barrier for holes is the channel's valence edge less the insulator's, and that for electrons is the insulator's conduction edge less the channel's. By our own rule, the glass's valence edge passes over one filled level for every 20 anions, which in oxides usually puts it 0.2 to 0.7 eV under the highest, and with nitrogen can put it further. Its conduction edge passes over up to as many empty levels that are spread over fewer than ten atoms.", "run_times": ["r²SCAN and HSE06 on the channel's crystal (8 atoms): 8 s on 16 vCPUs (Intel Xeon).", "melt, quench and vibrations of the glass with PET-MAD, 6 runs (119 atoms): 1,850 to 2,402 s each on 4 vCPUs (AMD EPYC).", "r²SCAN relaxation of the glass in the DFT code, with no result: 1,349 s on 16 vCPUs (Intel Xeon).", "r²SCAN relaxation of the glass in the DFT code, 5 runs (119 atoms): 199 to 255 s each on 16 vCPUs (AMD EPYC, Intel Xeon).", "levels of the glass in the DFT code, once with HSE06 and twice with dielectric-dependent PBE0, 5 runs (119 atoms): 127 to 495 s each on 16 vCPUs (AMD EPYC, Intel Xeon).", "melt and quench of the insulator on the channel with PET-MAD, 10 runs (298 atoms): 1,329 to 3,364 s each on 16 vCPUs (AMD EPYC).", "r²SCAN relaxation of the stack in the DFT code, 10 runs (394 atoms): 224 to 762 s each on 16 vCPUs (AMD EPYC, Intel Xeon)."]}